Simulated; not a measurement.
{"formula": "SrCd", "space_group": "Pm-3m", "property": "orbital make-up of the electronic states", "method": {"name": "r²SCAN, with Löwdin's projections of the states", "program": "our DFT code", "known_error": "In our tests on 61 crystals, our DFT code and VASP agreed within 0.05 eV on a centre and 1 point on a share nine times in ten, but another choice of orbitals often changes a share by 10 to 60% of itself, and typically moves a centre by 0.1 eV, or by 0.3 for an early metal's d and 0.7 for a metal's p."}, "notes": ["Our DFT code projects the states on free atoms' orbitals, made orthogonal by Löwdin's method, and our own script averages over energy, so counts and shares are approximate.", "A shell's centre is the mean energy of the middle 80% of its filled states, over all its element's atoms, and its marks are the means around their 10% and 90% points. Its count includes its share of the bonds, so a formally empty shell has one too.", "In our tests against measurement (in arXiv:1505.05245 and arXiv:2007.11150), r²SCAN put the d states of Zn and Cd 1.6 to 3.2 eV too high.", "Energies are from the Fermi level, and states are counted down to −17 eV. A shell may have gaps between its marks, so its centre is a mean and needn't be a level. Weight in a distant band can pull a mark far out, and the centre too.", "Densities of states are of both spins, and are converged to about 5%, except beside narrow peaks and in dips. Those at the Fermi level are averaged over about 0.1 eV, so beside a steep edge they take in its tail.", "The empty d shell of Sr is projected on for the shares, and not for the counts.", "The d shell of Sr is wide enough to take in part of the neighbours' states, so its weight at the Fermi level can be too high."], "caution": "Some of these results are doubtful; see the notes after them.", "values": {"filled_shells": {"Cd 4d": {"electrons_per_atom": 10.0, "centre_eV": -8.92, "lower_mark_eV": -9.0, "upper_mark_eV": -8.8}}, "states_at_the_fermi_level_per_eV_per_atom": 0.69, "mean_states_per_eV_per_atom_in_ranges_from_the_fermi_level": {"−1.5 to 0 eV": 0.6, "−0.3 to 0 eV": 0.67, "0 to 0.3 eV": 0.66, "0 to 1.5 eV": 0.56}, "shares_at_the_fermi_level_percent": {"Sr 4d": 57, "the rest": 43}, "states_at_the_fermi_level_per_eV_per_atom_of_its_element": {"Sr 4d": 0.78, "Cd 4d": 0.006}}, "structure": {"cell": {"a": 4.041}, "sites": [["Sr", "1a", 0, 0, 0], ["Cd", "1b", 0.5, 0.5, 0.5]], "relaxed_in": "r²SCAN", "starting_structure": "a measured one from the Crystallography Open Database"}, "ground_state": {"method": "r²SCAN", "program": "our DFT code", "energy_above_hull_meV_per_atom": 0, "magnetic_order": "none"}, "notes_on_the_results": {"notes": ["Within 1.5 eV of the Fermi level the density of states, per eV and atom and averaged over about 0.1 eV, is highest (1.11) at −0.55 eV. It stays above half of that from −0.78 to +0.68 eV. Within 1.5 eV of the Fermi level it is lowest (0.23) at the lower end of that range.", "The rest of the states lies in shells that aren't named, such as most elements' outer s, or in no orbital, as between the atoms. At the Fermi level it is so large that the named shells are a poor description. Most metals' empty p shells aren't projected on, so their neighbours' counts and shares take in part of that weight.", "The remaining notes are on the crystal's structure and ground state.", "Learned potentials relaxed some other structures of this formula and put them higher, and DFT didn't calculate them, so one may still be lower."]}, "run_times": {"this_property": ["Our DFT code, r²SCAN single point with density of states, 2 runs (2 atoms, 9×9×9 k-mesh, 16×16×16 k-mesh for the density of states): 5 s each on 4 vCPUs (AMD EPYC).", "Of these, the runs added for the analysis of the shells (methods run: r²SCAN) used 20 vCPU-seconds.", "Of these, the runs added for the analysis of the Fermi level (methods run: r²SCAN) used 20 vCPU-seconds.", "A calculation may also rest on runs that weren't added for it."]}}